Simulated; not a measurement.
{"formula": "CsCd2F6", "space_group": "P-31m", "property": "orbital make-up of the electronic states", "method": {"name": "r²SCAN, with Löwdin's projections of the states", "program": "our DFT code", "known_error": "In our tests on 61 crystals, our DFT code and VASP agreed within 0.05 eV on a centre and 1 point on a share nine times in ten, but another choice of orbitals often changes a share by 10 to 60% of itself, and typically moves a centre by 0.1 eV, or by 0.3 for an early metal's d and 0.7 for a metal's p."}, "notes": ["Our DFT code projects the states on free atoms' orbitals, made orthogonal by Löwdin's method, and our own script averages over energy, so counts and shares are approximate.", "A shell's centre is the mean energy of the middle 80% of its filled states, over all its element's atoms, and its marks are the means around their 10% and 90% points. Its count includes its share of the bonds, so a formally empty shell has one too.", "What a shell has below the lowest energy that is counted, as in the 2s bands of N, O and F, is left out, so its count can be short.", "In our tests against measurement (in arXiv:1505.05245 and arXiv:2007.11150), r²SCAN put the d states of Zn and Cd 1.6 to 3.2 eV too high.", "Energies are from the Fermi level, and states are counted down to −12 eV, or −17 for Cs 5p and Cd 4d. A shell may have gaps between its marks, so its centre is a mean and needn't be a level. Weight in a distant band can pull a mark far out, and the centre too.", "Densities of states are of both spins, and are converged to about 5%, except beside narrow peaks and in dips. Those at the Fermi level are averaged over about 0.1 eV, so beside a steep edge they take in its tail.", "The empty d shell of Cs isn't projected on, though those of Ca, Sr and Ba are. So the other atoms' figures take in part of that weight, and can read up to about a fifth higher than they would beside one of those three.", "The rest of the states lies in shells that aren't named, such as most elements' outer s, or in no orbital, as between the atoms. Most metals' empty p shells aren't projected on, so their neighbours' counts and shares take in part of that weight.", "These states are calculated without spin–orbit coupling, which would split Cs 5p.", "The remaining notes are on the crystal's structure and ground state.", "r²SCAN can give a metal moments that are too large, or that the real one lacks, and can choose the wrong order."], "caution": "The crystal's structure or ground state is in some doubt; see the notes after the results.", "values": {"filled_shells": {"Cs 5p": {"electrons_per_atom": 6.0, "centre_eV": -4.43, "lower_mark_eV": -4.6, "upper_mark_eV": -3.6}, "Cd 4d": {"electrons_per_atom": 9.8, "centre_eV": -5.27, "lower_mark_eV": -5.9, "upper_mark_eV": -2.7}, "F 2p": {"electrons_per_atom": 5.7, "centre_eV": -1.67, "lower_mark_eV": -4.0, "upper_mark_eV": -0.6}}, "states_at_the_fermi_level_per_eV_per_atom": 0.48, "mean_states_per_eV_per_atom_in_ranges_from_the_fermi_level": {"−1.5 to 0 eV": 1.52, "−0.3 to 0 eV": 0.36, "0 to 0.3 eV": 0.37, "0 to 1.5 eV": 0.074}, "shares_at_the_fermi_level_percent": {"F 2p": 79, "Cd 4d": 20, "the rest": 1}, "states_at_the_fermi_level_per_eV_per_atom_of_its_element": {"Cd 4d": 0.42, "F 2p": 0.57}}, "structure": {"cell": {"a": 5.907, "c": 6.308}, "sites": [["Cs", "1a", 0, 0, 0], ["Cd", "2d", "1/3", "2/3", 0.5], ["F", "6k", 0.3908, 0, 0.3108]], "relaxed_in": "r²SCAN", "starting_structure": "a calculated one from the Alexandria database"}, "ground_state": {"method": "r²SCAN", "program": "our DFT code", "energy_above_hull_meV_per_atom": 93, "magnetic_order": "ferromagnetic", "kind_of_order_is_decided_in_this_method": false}, "notes_on_the_results": {"notes": ["Within 1.5 eV of the Fermi level the density of states, per eV and atom and averaged over about 0.1 eV, is highest (4.37) at −1.25 eV. It stays above half of that from −1.43 to −1.07 eV. Within 1.5 eV of the Fermi level it is lowest (0.000) at the upper end of that range.", "The remaining notes are on the crystal's structure and ground state.", "The magnetic order is undecided, since a rougher run with opposed spins, which are slight within the atomic spheres, ended near or below parallel spins and wasn't followed up.", "The crystal's carriers and moments are those of holes in its anions' p bands. A functional without exact exchange spreads such holes too far, and so can a hybrid on the same symmetric structure. A real crystal would probably trap them, on single anions or in bonds between two, and not be a magnetic metal."]}, "run_times": {"this_property": ["Our DFT code, r²SCAN single point with density of states (9 atoms, 294 k-points, 1,859-point k-mesh for the density of states, spin-polarised): 33 s on 16 vCPUs (Intel Xeon)."]}}